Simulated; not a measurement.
{"formula": "ZrNb2Mo", "space_group": "P4/mmm", "property": "optical response and colour of a metal", "method": {"name": "r²SCAN", "program": "dft", "known_error": "In our tests on 21 metals, its reflectance near 633 nm missed the measured one by 4 percentage points in the median, but by 19 to 28 in copper, TiN and AuAl₂, and in an earlier test by 38 in VN."}, "notes": ["The spectrum is that of independent particles, without local fields or spin–orbit coupling. The free electrons' damping isn't calculated, but taken as 0.1 eV. The transitions between bands are smeared by 0.1 eV, and their lifetimes, which would smooth peaks and dips, are left out.", "A reflectance is a flat surface's at normal incidence, and the colour is that of its mirror reflection in daylight. They and ε are means over polarisations. The film is free-standing and has that mean ε, and the sunlight is AM1.5G. The sphere is far smaller than the wavelength, and a value for a range is a mean over photon energy.", "The lowest plasmon is taken as the first energy at which ε₁ rises through zero with an ε₂ under 2, or under 5 if that zero is sharp. The strongest peak of energy loss can lie far higher. Over 8 eV ε₁ often grazes zero, so the plasmon can be many eV wide, and another zero could have counted. Its energy hasn't been tested against measurement."], "structure": {"cell": {"a": 3.251, "c": 7.015}, "sites": [["Zr", "1a", 0, 0, 0], ["Nb", "2h", 0.5, 0.5, 0.2795], ["Mo", "1b", 0, 0, 0.5]], "relaxed_in": "r²SCAN", "starting_structure": "a calculated one from the Alexandria database"}, "values": {"unscreened_plasma_energy_of_free_electrons_eV": 6.16, "least_unscreened_plasma_energy_over_polarisations_eV": 5.53, "polarisation_of_plasmon_and_onset": "across c", "lowest_plasmon_eV": 10.26, "interband_onset_eV": null, "reflectance_percent": {"450 nm": 59, "550 nm": 59, "633 nm": 63, "650 nm": 64}, "permittivity_at_633_nm": {"ε1": -5.6, "ε2": 29}, "interband_ε2": {"0.5 eV": 102, "0.75 eV": 45, "1 eV": 30, "1.25 eV": 29, "1.5 eV": 32, "2 eV": 28, "3 eV": 18, "5 eV": 16}, "plasmonic_quality_−ε1/ε2_at_633_nm": 0.19, "colour_CIELAB": {"L*": 82, "a*": 3, "b*": 1, "C*": 3}, "sunlight_absorbed_by_an_opaque_piece_percent": 34, "daylight_through_a_10_nm_film_percent": 17, "width_of_hyperbolic_range_eV": 0.0, "absorption_of_a_small_sphere_in_water_um2_per_um3": {"400 to 700 nm": 11, "700 to 1350 nm": 4.0}, "mean_interband_ε2_from_800_to_2500_nm": 42}, "ground_state": {"method": "r²SCAN", "program": "dft", "energy_above_hull_meV_per_atom": 77, "magnetic_order": "none"}, "notes_on_the_results": {"notes": ["The free electrons' plasma energy is 6.16 eV (6.5 across c and 5.5 along c). The plasmon is given for light polarised across c, where the crystal conducts best. That polarisation's ε₁ first rises through zero at 3.56 eV, but with an ε₂ of 17 that is too damped to count as a plasmon. The lowest zero that is sharp, or has little loss, is the plasmon at 10.26 eV.", "Up to 8 eV, the mean ε₂ of the transitions between bands has a local peak of 20 at 4.5 eV. For light polarised across c, the ε₂ of the transitions between bands is already over 1 at 0.3 eV, the lowest energy that is looked at, so no onset is given. A clear window, in which it stays under 1 just above the plasmon, is looked for only where the plasmon lies under 5 eV.", "At 633 nm, depending on the polarisation, it reflects 64% across c and 61% along c, a contrast of 3 points.", "The absorption of a small sphere of it in water has no strong, clear peak between 0.5 and 5 eV, but rises to 29 μm² per μm³ by 5 eV. The sphere's plasmon needs ε₁ near −3.5 and a small ε₂.", "From 1.20 eV to 1.78 eV, ε₁ is negative for one polarisation and positive for another, and that is the widest of several such stretches. But to count as hyperbolic it has to be larger in size than ε₂ in both, and no such range is 0.05 eV wide. Within that stretch it comes nearest at 1.31 eV, where ε is −16 + 35i across c and 11 + 24i along c."]}, "run_times": {"this_property": ["r²SCAN single point with independent-particle optics (4 atoms, 768 k-points, 192-point k-mesh for the optics, 71 bands, k·p interpolation between the k-points): 33 s on 4 vCPUs (Intel Xeon)."]}}